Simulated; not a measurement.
{"material": "amorphous SiO₂/largely crystalline HfO₂ with an oxide layer of 50% Dy and 50% Ti", "family": "dipole layers between amorphous silica and largely crystalline hafnia", "design": {"dopant": "Dy", "codopant": "Ti", "share": 50}, "added_cations_1e14_per_cm2": {"Dy": 3.63, "Ti": 3.63}, "method": "Learned potentials made this structure. NEP89 quenched the two films, and PET-MAD relaxed them, and then, with every mass set to 25 u, melted the middle of the stack at 5000 K, held it at 3200 K for 4.5 ps, cooled it to 1400 K in 9 ps and then to 100 K, and relaxed it. r²SCAN in our DFT code at 500 eV (PAW, Γ point, dipole correction) then relaxed it for up to 12 steps, towards 0.12 eV/Å. Atoms tagged 0 stayed where the potentials put them, and those tagged 2 moved as one body. The undoped stacks' and crystalline oxides' values were calculated beforehand in our DFT code, with the same PAW files. A threshold shift is the vacuum step of a blank, which is the same stack with a layer of HfO₂, less this stack's. The learned potential is poor for open 4f shells, so it melted Y in place of Dy, and only the DFT relaxation tells the two apart. There Dy is trivalent, with its 4f electrons held in the core, so their levels are left out of the gap.", "check_against_measurements": "This method missed its check: for six elements, differences between mean shifts were 0.32 V off, where 0.25 was allowed and predicting no change gives 0.44. That supports a large change's direction, and not its size. The other quantities are unchecked. Measured with Dy alone, in other stacks: about −0.25 V from a 1 nm cap, of which an unknown share reached the interface (Van Elshocht et al., Journal of Vacuum Science and Technology B 27, 209, 2009). Measured with Ti alone, in other stacks: about +0.25 V for 1 nm of its oxide (Maeng et al., Applied Physics Letters 96, 082905, 2010).", "limits": "There is no silicon channel, gate metal or fixed charge, and the layer was put at the interface by hand. The potentials have no explicit long-range electrostatics. PET-MAD's energies favour large dipoles more than r²SCAN's do, so it probably exaggerates differences between layers. The slab's free faces can set its gap. The melt's height is fixed by an assumed volume for each oxide, which the added thickness mostly repeats.", "note": "This is one small glass. Its step scatters from glass to glass by 0.6 to 1.2 V, depending on the layer, so only the mean of many is a prediction. A state's shares are as our DFT code divides it among the atoms, and another division would give other shares.", "caution": "Some of these results are doubtful; see the notes after them.", "zero_of_the_shifts": "The blank only adds HfO₂ to HfO₂, which should shift nothing, yet its vacuum step lies 0.26 ± 0.05 V from that of the stack with no layer, for an unknown cause. So the zero of these shifts is unsure by about that much, and those from the blank were mostly more negative than the measured ones. This layer's mean shift is negative from the blank and positive from the stack with no layer, so the calculation doesn't show which way it moves a threshold.", "threshold_shift_of_all_cells_V": {"mean": -0.219, "standard_error": 0.068, "cells": 127, "mean_from_the_stack_with_no_layer": 0.053}, "r2SCAN": {"vacuum_step_hafnia_less_silica_eV": -1.667, "slab_gap_eV": 3.095, "highest_filled_state_shares": {"O": 0.92, "Si": 0.0, "Hf": 0.03, "Ti": 0.03, "Dy": 0.02}, "lowest_empty_state_shares": {"O": 0.21, "Si": 0.0, "Hf": 0.03, "Ti": 0.75, "Dy": 0.01}, "threshold_shift_V": 0.315, "largest_force_left_eV_per_angstrom": 0.099, "dopants": {"Dy": {"effective_coordination_number": 5.3, "oxygen_bond_angstrom": 2.272, "share_of_its_oxygens_on_Si": 0.22, "share_of_its_oxygens_on_Hf": 0.61}, "Ti": {"effective_coordination_number": 4.49, "oxygen_bond_angstrom": 1.889, "share_of_its_oxygens_on_Si": 0.32, "share_of_its_oxygens_on_Hf": 0.53}}, "Si_O_Si_bridges": 43, "oxygens_on_one_Si": 10, "O_O_bonds": 0}, "structure_from_the_learned_potentials": {"cell_angstrom": [10.5, 10.5, 29.0], "elements": "O O O O Si O O Si O Si O Si O O O O O Si Si O O Si Si Si O Si O O O Si O O O Si Si O O O Si O Si O O Si O Si O O Si O O O O O Si O O O O O O Si O Si Si O O O Si O O Si O O Hf O O O O O Hf O Hf Hf O O O Hf Hf O Hf Hf O O Hf Hf O O O O O O O O O Hf O O Hf Hf O O O O O O O Hf O O O Hf Hf Hf O Hf Hf O O O Hf O O O Hf O O O Hf O Hf O Hf O O O O O O Ti Ti O Dy Dy O O O O O Dy O Dy Ti Ti O O", "tags": "1110101011001110101010100111111101010000011100000000000110011100111100011122121222121121222221111111221212212122121121211121112222122112211121221111111111111111111111", "positions_angstrom": [[2.913, 6.099, 11.52], [7.429, 7.925, 9.82], [9.758, 2.304, 12.058], [5.884, 2.443, 5.526], [0.656, 1.676, 11.539], [0.564, 1.267, 5.441], [7.032, 2.699, 11.944], [8.22, 1.629, 8.326], [5.179, 6.41, 10.089], [3.943, 5.413, 10.465], [4.979, 0.571, 7.292], [3.121, 4.092, 7.709], [7.701, 5.108, 14.68], [1.238, 8.125, 12.077], [5.266, 8.684, 11.251], [8.508, 2.124, 5.286], [9.258, 7.101, 14.398], [9.2, 8.319, 5.903], [2.688, 7.945, 8.493], [8.0, 7.351, 5.297], [5.424, 0.592, 9.972], [5.835, 0.018, 8.544], [7.857, 6.488, 13.77], [1.862, 1.843, 8.803], [3.276, 1.653, 5.657], [5.823, 7.921, 9.925], [8.383, 1.854, 9.883], [3.253, 4.93, 9.08], [9.105, 6.277, 9.422], [1.515, 6.84, 11.138], [8.713, 4.25, 10.754], [1.778, 7.106, 9.555], [7.012, 6.582, 7.574], [9.158, 5.765, 10.963], [3.934, 6.487, 6.196], [3.163, 9.197, 9.454], [9.583, 1.3, 7.523], [5.411, 6.386, 5.502], [4.66, 1.943, 6.476], [0.157, 7.94, 5.254], [6.974, 6.236, 5.973], [0.649, 0.193, 12.17], [3.177, 1.912, 9.788], [8.454, 2.761, 11.201], [1.915, 0.639, 7.712], [9.534, 1.0, 5.919], [1.792, 3.168, 7.841], [2.84, 7.321, 5.337], [8.152, 7.243, 8.534], [7.395, 0.229, 8.138], [2.162, 9.77, 5.451], [4.149, 7.168, 7.638], [7.429, 4.682, 5.655], [3.195, 5.057, 6.421], [1.643, 8.293, 5.834], [3.973, 5.192, 15.379], [6.555, 7.445, 14.04], [9.048, 9.944, 5.652], [7.467, 2.858, 7.568], [0.23, 5.883, 11.363], [4.275, 3.99, 11.196], [5.94, 1.873, 12.78], [4.41, 3.12, 7.565], [1.981, 0.748, 6.066], [3.464, 2.592, 11.257], [0.673, 1.662, 9.896], [5.57, 8.907, 8.635], [1.995, 2.541, 11.978], [7.337, 3.072, 5.96], [9.196, 7.953, 7.506], [1.437, 8.235, 7.431], [1.593, 9.532, 12.812], [9.353, 3.476, 17.981], [0.474, 8.632, 20.041], [2.247, 0.521, 23.318], [0.495, 6.919, 23.742], [5.838, 3.524, 18.06], [2.251, 9.767, 21.734], [9.204, 6.143, 18.092], [5.748, 9.775, 21.73], [9.246, 0.522, 23.316], [5.748, 7.248, 21.931], [7.532, 2.103, 18.245], [5.747, 0.524, 23.315], [7.524, 8.656, 20.074], [7.516, 0.65, 19.759], [5.747, 1.998, 21.925], [0.486, 2.098, 18.449], [7.498, 8.361, 22.214], [7.498, 4.479, 23.687], [5.747, 5.774, 23.319], [0.499, 3.107, 22.216], [3.999, 4.478, 23.691], [0.44, 3.376, 20.08], [9.26, 10.07, 19.628], [2.326, 4.778, 19.608], [5.576, 2.579, 14.187], [0.379, 7.332, 16.579], [7.516, 5.873, 19.926], [4.106, 7.895, 16.292], [0.497, 4.477, 23.687], [9.248, 7.243, 21.921], [0.553, 0.677, 19.869], [7.5, 6.921, 23.741], [9.324, 8.695, 18.119], [7.498, 3.111, 22.213], [2.247, 7.24, 21.928], [5.788, 6.175, 18.062], [3.996, 8.359, 22.218], [9.262, 4.734, 19.61], [7.498, 9.729, 23.689], [0.496, 9.727, 23.685], [7.571, 3.351, 19.996], [2.248, 1.99, 21.926], [3.918, 0.617, 19.758], [4.005, 8.605, 20.001], [3.995, 6.92, 23.746], [7.485, 7.348, 18.481], [9.249, 1.993, 21.926], [0.624, 5.939, 19.576], [4.033, 3.363, 19.997], [5.772, 4.793, 19.635], [3.997, 3.11, 22.216], [4.044, 7.303, 18.311], [2.725, 5.767, 17.786], [2.246, 9.949, 19.594], [2.247, 5.77, 23.32], [5.747, 4.526, 21.732], [3.997, 1.67, 23.742], [3.999, 9.728, 23.691], [4.048, 2.152, 18.288], [7.496, 1.672, 23.74], [9.245, 9.771, 21.731], [2.188, 0.723, 17.79], [5.73, 10.068, 19.588], [9.248, 4.52, 21.73], [0.497, 1.668, 23.745], [2.18, 8.51, 18.113], [5.988, 8.434, 15.69], [4.022, 5.914, 19.92], [9.247, 5.773, 23.313], [7.623, 7.508, 16.465], [0.498, 8.356, 22.213], [2.25, 4.519, 21.735], [1.021, 4.379, 15.708], [8.187, 6.316, 12.162], [1.377, 9.49, 14.435], [5.825, 8.718, 18.06], [7.212, 2.208, 16.202], [0.344, 7.442, 18.392], [6.342, 0.883, 15.189], [4.508, 1.599, 12.015], [9.7, 5.432, 15.965], [9.355, 8.775, 15.742], [3.874, 2.847, 16.416], [2.139, 3.321, 18.178], [4.864, 10.293, 15.527], [9.33, 0.93, 17.988], [3.099, 9.927, 12.361], [2.798, 9.628, 16.103], [6.59, 0.515, 13.36], [5.804, 4.089, 15.709], [2.719, 4.432, 16.337], [4.136, 10.003, 10.84], [7.461, 9.956, 15.602], [5.728, 0.98, 18.062]]}, "structure_after_r2SCAN": {"cell_angstrom": [10.5, 10.5, 29.0], "elements": "O O O O Si O O Si O Si O Si O O O O O Si Si O O Si Si Si O Si O O O Si O O O Si Si O O O Si O Si O O Si O Si O O Si O O O O O Si O O O O O O Si O Si Si O O O Si O O Si O O Hf O O O O O Hf O Hf Hf O O O Hf Hf O Hf Hf O O Hf Hf O O O O O O O O O Hf O O Hf Hf O O O O O O O Hf O O O Hf Hf Hf O Hf Hf O O O Hf O O O Hf O O O Hf O Hf O Hf O O O O O O Ti Ti O Dy Dy O O O O O Dy O Dy Ti Ti O O", "tags": "1110101011001110101010100111111101010000011100000000000110011100111100011122121222121121222221111111221212212122121121211121112222122112211121221111111111111111111111", "positions_angstrom": [[3.034, 6.136, 11.517], [7.465, 7.903, 9.84], [9.782, 2.276, 12.09], [5.884, 2.443, 5.526], [0.691, 1.68, 11.542], [0.564, 1.267, 5.441], [7.087, 2.894, 11.718], [8.22, 1.629, 8.326], [5.247, 6.379, 10.049], [4.009, 5.398, 10.446], [4.979, 0.571, 7.292], [3.121, 4.092, 7.709], [8.172, 4.98, 14.5], [1.323, 8.134, 11.985], [5.272, 8.648, 11.245], [8.508, 2.124, 5.286], [9.682, 6.975, 14.049], [9.2, 8.319, 5.903], [2.722, 7.959, 8.462], [8.0, 7.351, 5.297], [5.432, 0.597, 9.972], [5.835, 0.018, 8.544], [8.235, 6.344, 13.57], [1.862, 1.843, 8.803], [3.276, 1.653, 5.657], [5.86, 7.897, 9.929], [8.43, 1.714, 9.89], [3.279, 4.914, 9.084], [9.18, 6.269, 9.314], [1.63, 6.826, 11.094], [9.068, 4.098, 10.447], [1.872, 7.079, 9.518], [7.012, 6.582, 7.574], [9.356, 5.633, 10.777], [3.934, 6.487, 6.196], [3.185, 9.213, 9.438], [9.583, 1.3, 7.523], [5.411, 6.386, 5.502], [4.66, 1.943, 6.476], [0.157, 7.94, 5.254], [6.974, 6.236, 5.973], [0.714, 0.179, 12.131], [3.184, 1.905, 9.788], [8.569, 2.744, 11.1], [1.915, 0.639, 7.712], [9.534, 1.0, 5.919], [1.792, 3.168, 7.841], [2.84, 7.321, 5.337], [8.152, 7.243, 8.534], [7.395, 0.229, 8.138], [2.162, 9.77, 5.451], [4.149, 7.168, 7.638], [7.429, 4.682, 5.655], [3.195, 5.057, 6.421], [1.643, 8.293, 5.834], [4.471, 5.073, 15.031], [6.931, 7.283, 13.817], [9.048, 9.944, 5.652], [7.467, 2.858, 7.568], [0.39, 5.816, 11.268], [4.31, 3.98, 11.185], [6.118, 1.901, 12.549], [4.41, 3.12, 7.565], [1.981, 0.748, 6.066], [3.5, 2.584, 11.252], [0.683, 1.688, 9.904], [5.592, 8.905, 8.658], [2.038, 2.526, 11.992], [7.337, 3.072, 5.96], [9.196, 7.953, 7.506], [1.437, 8.235, 7.431], [1.673, 9.523, 12.736], [9.907, 3.315, 17.616], [1.043, 8.47, 19.677], [2.825, 0.356, 22.946], [1.073, 6.754, 23.371], [6.405, 3.358, 17.73], [2.829, 9.603, 21.362], [9.757, 5.988, 17.727], [6.326, 9.61, 21.359], [9.824, 0.357, 22.944], [6.326, 7.083, 21.56], [8.101, 1.936, 17.885], [6.325, 0.36, 22.943], [8.103, 8.496, 19.702], [8.084, 0.484, 19.396], [6.325, 1.833, 21.553], [1.039, 1.95, 18.081], [8.077, 8.197, 21.842], [8.076, 4.314, 23.316], [6.325, 5.609, 22.947], [1.077, 2.942, 21.844], [4.577, 4.314, 23.319], [0.988, 3.218, 19.718], [9.831, 9.909, 19.26], [2.879, 4.626, 19.252], [5.965, 2.498, 14.028], [0.924, 7.153, 16.202], [8.07, 5.715, 19.556], [4.608, 7.804, 15.957], [1.076, 4.312, 23.316], [9.826, 7.078, 21.55], [1.119, 0.528, 19.5], [8.079, 6.757, 23.369], [9.906, 8.546, 17.745], [8.076, 2.946, 21.842], [2.826, 7.075, 21.556], [6.333, 6.011, 17.668], [4.574, 8.195, 21.846], [9.817, 4.569, 19.241], [8.076, 9.564, 23.317], [1.074, 9.562, 23.313], [8.149, 3.189, 19.637], [2.826, 1.825, 21.555], [4.471, 0.46, 19.413], [4.566, 8.448, 19.626], [4.574, 6.755, 23.374], [8.045, 7.192, 18.114], [9.827, 1.828, 21.555], [1.179, 5.785, 19.212], [4.599, 3.213, 19.641], [6.327, 4.649, 19.277], [4.575, 2.946, 21.844], [4.58, 7.151, 17.938], [3.246, 5.631, 17.439], [2.803, 9.796, 19.231], [2.825, 5.606, 22.948], [6.325, 4.361, 21.361], [4.575, 1.505, 23.37], [4.577, 9.564, 23.32], [4.61, 1.995, 17.949], [8.075, 1.507, 23.368], [9.823, 9.606, 21.359], [2.762, 0.568, 17.419], [6.29, 9.914, 19.23], [9.827, 4.355, 21.358], [1.076, 1.504, 23.374], [2.724, 8.376, 17.738], [6.506, 8.366, 15.421], [4.58, 5.765, 19.553], [9.825, 5.608, 22.942], [8.169, 7.431, 16.133], [1.077, 8.192, 21.842], [2.828, 4.354, 21.363], [1.536, 4.208, 15.358], [8.348, 6.072, 11.964], [1.483, 9.426, 14.36], [6.382, 8.564, 17.705], [7.741, 2.061, 15.861], [0.901, 7.275, 18.01], [6.848, 0.782, 14.814], [4.581, 1.631, 12.006], [10.23, 5.301, 15.596], [9.91, 8.678, 15.387], [4.397, 2.758, 16.126], [2.679, 3.171, 17.85], [5.366, 10.209, 15.232], [9.89, 0.757, 17.62], [3.193, 9.948, 12.4], [3.282, 9.513, 15.754], [6.88, 0.528, 12.932], [6.317, 4.012, 15.496], [3.232, 4.296, 15.984], [4.174, 9.986, 10.819], [7.988, 9.845, 15.122], [6.284, 0.82, 17.724]]}, "notes_on_the_results": {"known_limit": "Where our DFT code holds a lanthanide's 4f shell in the core, it uses pslibrary's PAW files with an added f projector. That projector was set by agreement with VASP, so a repeat in VASP isn't wholly independent. "}, "run_times": ["melt and quench of 2 cells with the learned potential PET-MAD, 64 runs (166 atoms): 2,446 to 5,198 s each on 4 vCPUs (AMD EPYC, Intel Xeon).", "r²SCAN relaxation in our DFT code, 127 runs (166 atoms): 114 to 1,018 s each on 16 vCPUs (AMD EPYC, Intel Xeon).", "HSE06 single point in our DFT code, 4 runs (166 atoms): 541 to 1,932 s each on 16 vCPUs (AMD EPYC, Intel Xeon)."]}